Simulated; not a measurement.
{"formula": "LaMoMnSi2", "space_group": "I-4m2", "property": "optical response and colour of a metal", "method": {"name": "r²SCAN", "program": "dft", "known_error": "In our tests on 21 metals, its reflectance near 633 nm missed the measured one by 4 percentage points in the median, but by 19 to 28 in copper, TiN and AuAl₂, and in an earlier test by 38 in VN."}, "notes": ["The spectrum is that of independent particles, without local fields or spin–orbit coupling. The free electrons' damping isn't calculated, but taken as 0.1 eV. The transitions between bands are smeared by 0.1 eV, and their lifetimes, which would smooth peaks and dips, are left out.", "A reflectance is a flat surface's at normal incidence, and the colour is that of its mirror reflection in daylight. They and ε are means over polarisations. The film is free-standing and has that mean ε, and the sunlight is AM1.5G. The sphere is far smaller than the wavelength, and a value for a range is a mean over photon energy.", "These are the figures of the magnetic order that is given, and can change much with that order. The plasma energy and colour can be far off if the moments are false. r²SCAN misplaces the f levels of La, so the transitions from or to them are unreliable.", "The lowest plasmon is taken as the first energy at which ε₁ rises through zero with an ε₂ under 2, or under 5 if that zero is sharp. The strongest peak of energy loss can lie far higher. Over 8 eV ε₁ often grazes zero, so the plasmon can be many eV wide, and another zero could have counted. Its energy hasn't been tested against measurement.", "The remaining notes are on the crystal's structure and ground state.", "r²SCAN can give a metal moments that are too large, or that the real one lacks, and can choose the wrong order."], "structure": {"cell": {"a": 4.088, "c": 11.171}, "sites": [["La", "2a", 0, 0, 0], ["Mo", "2c", 0, 0.5, 0.25], ["Mn", "2d", 0, 0.5, 0.75], ["Si", "4e", 0, 0, 0.3817]], "relaxed_in": "r²SCAN", "starting_structure": "a calculated one from the Alexandria database"}, "values": {"unscreened_plasma_energy_of_free_electrons_eV": 1.75, "least_unscreened_plasma_energy_over_polarisations_eV": 1.29, "polarisation_of_plasmon_and_onset": "across c", "lowest_plasmon_eV": 15.73, "interband_onset_eV": null, "reflectance_percent": {"450 nm": 49, "550 nm": 49, "633 nm": 52, "650 nm": 52}, "permittivity_at_633_nm": {"ε1": 4.6, "ε2": 21}, "interband_ε2": {"0.5 eV": 46, "0.75 eV": 27, "1 eV": 34, "1.25 eV": 26, "1.5 eV": 21, "2 eV": 20, "3 eV": 13, "5 eV": 9.3}, "colour_CIELAB": {"L*": 76, "a*": 0, "b*": 1, "C*": 1}, "sunlight_absorbed_by_an_opaque_piece_percent": 48, "daylight_through_a_10_nm_film_percent": 23, "width_of_hyperbolic_range_eV": 0.0, "absorption_of_a_small_sphere_in_water_um2_per_um3": {"400 to 700 nm": 14, "700 to 1350 nm": 4.6}, "mean_interband_ε2_from_800_to_2500_nm": 30}, "ground_state": {"method": "r²SCAN", "program": "dft", "energy_above_hull_meV_per_atom": 65, "magnetic_order": "ferrimagnetic"}, "notes_on_the_results": {"notes": ["The free electrons' plasma energy is 1.75 eV (1.9 across c and 1.3 along c). The plasmon is given for light polarised across c, where the crystal conducts best. That polarisation's ε₁ first rises through zero at 0.21 eV, but with an ε₂ of 68 that is too damped to count as a plasmon. The lowest zero that is sharp, or has little loss, is the plasmon at 15.73 eV.", "For light polarised across c, the ε₂ of the transitions between bands is already over 1 at 0.3 eV, the lowest energy that is looked at, so no onset is given. A clear window, in which it stays under 1 just above the plasmon, is looked for only where the plasmon lies under 5 eV.", "At 633 nm, depending on the polarisation, it reflects 54% across c and 46% along c, a contrast of 8 points.", "The absorption of a small sphere of it in water has no strong, clear peak between 0.5 and 5 eV, but rises to 50 μm² per μm³ by 5 eV. The sphere's plasmon needs ε₁ near −3.5 and a small ε₂.", "From 4.35 eV to 4.76 eV, ε₁ is negative for one polarisation and positive for another, and that is the widest of several such stretches. But to count as hyperbolic it has to be larger in size than ε₂ in both, and no such range is 0.05 eV wide. Within that stretch it comes nearest at 4.52 eV, where ε is −0.66 + 9.8i across c and 1.6 + 9.8i along c."]}, "run_times": {"this_property": ["r²SCAN single point with independent-particle optics (5 atoms, 864 k-points, 76 bands, k·p interpolation between the k-points, spin-polarised): 2.0 min on 4 vCPUs (Intel Xeon)."]}}